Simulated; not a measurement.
{"material": "A free film of polar orthorhombic (Pca2₁) ZrO2 with (111) faces, 5 layers of cations thick, at its crystal's own lattice, with 1 × (F⁻ added on the polarisation's positive face and H⁺ added on its negative one) in the cell", "series": ["A free film of polar orthorhombic (Pca2₁) ZrO2 with (111) faces, 5 layers of cations thick, at its crystal's own lattice. What changes is what cancels the polarisation's bound charge.", "A free film of a compound in the phase polar orthorhombic (Pca2₁) with (111) faces, 5 layers of cations thick, at its crystal's own lattice, with 1 × (F⁻ added on the polarisation's positive face and H⁺ added on its negative one) in the cell. What changes is the compound."], "method": "Plane-wave PAW DFT in VASP 6.6.1, with static nuclei and a 600 eV cutoff, on a neutral periodic film of Zr20O40HF with 14 Å of vacuum and a dipole correction. It was cut from the crystal's r²SCAN+rVV10 structure (indexed on a cell of 5.273, 5.062 and 5.085 Å at 90.0°, 90.0° and 90.0°), with a face of 7.175 × 7.310 Å at 60.8°. Energies are on a 1×2 k-mesh that is shifted off Γ. Levels are on a 2×2 one with Γ, which can miss a band's edge, and so are HSE06's energies, as differences from r²SCAN+rVV10's. One-shot HSE06 is HSE06's energy and levels on r²SCAN+rVV10's orbitals, without self-consistency. There is no vibrational energy, substrate or electrode. The learned potential PET-MAD, with an electrostatic term of ours, relaxed 738 arrangements of a face on 1 cut of the crystal, with the inside held, and then 48 whole films. With its steps, r²SCAN+rVV10 relaxed 3 structures, and this is the lowest that keeps the phase. The others ended +0.03 and +0.20 eV from it. No larger cell was searched, and no other phase unless the film fell into it. Every atom was free, with no symmetry. The other functionals' values are single points on that structure and on its crystal's. By our own marks, a film keeps its phase if at most a twentieth of its middle layers' bonds break, as few are new, and as vectors they lie within 0.35 Å of the crystal's on average. A bond that moves by over 1.2 Å counts as broken.", "known_errors": ["We have no measured energy for this sort of ending.", "The crystals' ionisation energies in HSE06, one-shot or self-consistent, against 9 from photoemission on oxides and GaN: 7% off on average (our mark is 10%), and 3 are too large in size; the changes between them are 71% off (mark 50%), and 24 of 27 go the right way. This missed our marks.", "A search with twice the effort, from another seed, found a lower form, by over 0.02 J/m², in 3 of 34 films with an ending or moved ions that keep their phase. The largest gain was 0.09 J/m², or 8% of their mean surface energy.", "The records give the forms so found, but a film with no such start may have missed as much.", "With hydrogen on the faces, the levels depend on which of several nearly tied arrangements is lowest. In 33 of our first 94 watered films with several forms, those within 0.1 eV of each other differed by over 0.5 eV in the vacuum's step, and by up to 1.9 eV, or 30% of an ionisation energy.", "In PBEsol, Quantum ESPRESSO's energies for each area differ from VASP's by 1.1% on average, in 82 of our bare films.", "On average over the 319 of our bare ZrO2 films that had both, one-shot HSE06 differs from self-consistent HSE06 by 0.2% in the energy for each area, +0.05 eV (+0.6%) in the ionisation energy and +0.12 eV (+2.4%) in the gap."], "thickness_at_the_crystal's_density_nm": 1.48, "r²SCAN+rVV10_phase": "Of the 53 bonds that its middle has as cut, it has broken 0, and it has made 0 new. As vectors they lie 0.03 Å from the crystal's. The coordination there is 6.8. So it keeps its phase.", "energies": {"about": "The film's energy over that of its crystal and the gases, for the area of its two faces, so it's their mean. The cell takes up 1 HF, as free molecules at 0 K.", "surface_energy_J_per_m2": {"r²SCAN+rVV10": 1.084, "r²SCAN": 0.873, "PBEsol": 0.851, "LDA": 1.028, "one-shot HSE06": 0.815, "spread_as_percent_of_the_main_value": 25}, "the_compound's_usual_phase": "monoclinic (P2₁/c)", "the_film's_energy_over_that_phase's_crystal_and_the_gases_meV_per_cation": {"r²SCAN+rVV10": 344.4, "r²SCAN": 299.2, "PBEsol": 295.3, "LDA": 333.6, "one-shot HSE06": 295.1}, "its_own_crystal's_part_of_that_meV_per_cation": {"r²SCAN+rVV10": 34.8, "r²SCAN": 50.0, "PBEsol": 52.3, "LDA": 40.1, "one-shot HSE06": 62.4}, "energy_of_the_change_from_the_bare_film_eV": {"for": "each pair of charges", "r²SCAN+rVV10": -2.882, "r²SCAN": -2.719, "PBEsol": -2.515, "LDA": -2.891, "one-shot HSE06": -2.46, "methods_agree_on_the_sign": "yes"}}, "r²SCAN+rVV10_stress": {"about": "The film's stress beyond its crystal's, as the mean of its two faces. It's positive where a face would shrink, and x is along the cell's first axis.", "surface_stress_N_per_m": {"xx": 4.15, "yy": 2.85, "xy": 0.07}}, "r²SCAN+rVV10_polarisation": {"the_crystal's_bound_charge_by_formal_charges": "0.91 e on each face of the cell (32 μC/cm²), positive on the bottom", "opposite_charge_of_the_moved_ions_e": 1, "cations'_mean_shift_against_the_anions_along_x_y_and_the_normal_A": {"in_the_crystal": [0.205, -0.115, -0.169], "in_the_film's_middle": [0.204, -0.121, -0.182]}, "about_that_shift": "The film's is the crystal's, plus the mean change in each middle cation's offset from the centre of the 8 anions that are its nearest in the unstrained crystal. ", "that_shift_in_the_middle_along_the_crystal's_as_percent_of_it": 103}, "levels_eV": {"about_the_edges": "Against the vacuum beside each face. The film's own edges are its last filled and first empty levels, wherever in the film they lie. The crystal's edges are those of the bulk, placed by the mean potential at the middle layers' cations, so they leave out surface states and confinement.", "the_film's_own_edges": {"r²SCAN+rVV10": {"top": {"ionisation_energy": 6.27, "electron_affinity": 2.01}, "bottom": {"ionisation_energy": 7.4, "electron_affinity": 3.14}, "gap": 4.26}, "one-shot HSE06": {"top": {"ionisation_energy": 7.03, "electron_affinity": 1.54}, "bottom": {"ionisation_energy": 8.16, "electron_affinity": 2.67}, "gap": 5.49}}, "the_crystal's_edges": {"r²SCAN+rVV10": {"top": {"ionisation_energy": 6.46, "electron_affinity": 2.07}, "bottom": {"ionisation_energy": 7.59, "electron_affinity": 3.2}, "gap": 4.39}, "one-shot HSE06": {"top": {"ionisation_energy": 7.2, "electron_affinity": 1.6}, "bottom": {"ionisation_energy": 8.33, "electron_affinity": 2.73}, "gap": 5.6}}, "change_in_the_crystal's_ionisation_energy_from_the_bare_film_as_the_faces'_mean": {"r²SCAN+rVV10": -0.42, "one-shot HSE06": -0.42, "methods_agree_on_the_sign": "yes"}}, "r²SCAN+rVV10_structure": {"about": "Coordinations are Hoppe's effective ones, with their weighted bond lengths. An anion's charge is Bader's, with its hydrogens'. A face's anions are those down to 1.2 Å under its outer layer of cations.", "space_group_within_0.05_A": "P1", "its_cut_leaves_two_like_faces": false, "the_crystal": {"coordination": 6.8, "bond_A": 2.148, "bader_charge_e": 2.68, "anions": ["4 O on 3 cations at 2.12 Å, -1.33 e", "4 O on 4 cations at 2.19 Å, -1.35 e"]}, "layers_of_cations_from_the_top": {"coordination": [5.8, 6.7, 6.8, 6.7, 5.8], "bond_A": [2.125, 2.147, 2.148, 2.147, 2.129], "bader_charge_e": [2.66, 2.68, 2.68, 2.68, 2.67]}, "spacings_between_them_A": [2.954, 2.97, 2.962, 2.97], "their_changes_from_the_crystal's_percent": [-0.4, 0.1, -0.1, 0.1], "each_face's_anions_and_any_foreign_ones_inside": {"top": ["1 O on 2 cations at 2.01 Å, -1.28 e", "4 O on 3 cations at 2.16 Å, -1.34 e", "2 O on 4 cations at 2.19 Å, -1.34 e", "1 OH on 2 cations at 2.22 Å, -0.72 e"], "bottom": ["1 F on 1 cation at 1.97 Å, -0.74 e", "1 O on 2 cations at 2.00 Å, -1.25 e", "4 O on 3 cations at 2.18 Å, -1.33 e", "2 O on 4 cations at 2.19 Å, -1.35 e"]}, "cell_A": [[7.175, 0.0, 0.0], [3.572, 6.378, 0.0], [0.0, 0.0, 29.4]], "fractional_positions": {"H": "0.2902 0.2995 0.7624", "O": "0.2436 0.2544 0.7362; 0.7339 0.9589 0.7231; 0.3042 0.8568 0.7151; 0.7883 0.3318 0.7145; 0.1403 0.6326 0.6996; 0.6653 0.6803 0.6723; 0.1278 0.1818 0.6610; 0.5063 0.2650 0.6598; 0.9290 0.9472 0.6330; 0.3958 0.6420 0.6219; 0.9828 0.5410 0.6180; 0.4698 0.9886 0.6145; 0.7991 0.3331 0.5964; 0.3255 0.3569 0.5716; 0.7904 0.8599 0.5611; 0.1744 0.9458 0.5584; 0.5825 0.6314 0.5312; 0.0477 0.3362 0.5220; 0.6435 0.2239 0.5178; 0.1302 0.6735 0.5133; 0.4575 0.0174 0.4961; 0.9869 0.0399 0.4711; 0.4492 0.5390 0.4594; 0.8268 0.6354 0.4571; 0.2397 0.3126 0.4303; 0.7039 0.0243 0.4221; 0.3076 0.9058 0.4172; 0.7910 0.3580 0.4122; 0.1158 0.7014 0.3973; 0.6475 0.7241 0.3684; 0.1073 0.2226 0.3582; 0.4881 0.3182 0.3554; 0.8880 0.9980 0.3324; 0.3479 0.7200 0.3236; 0.9722 0.5856 0.3154; 0.4448 0.0435 0.3118; 0.7666 0.3956 0.2886; 0.3077 0.3984 0.2641; 0.7706 0.9045 0.2586; 0.0960 0.0328 0.2585", "Zr": "0.9750 0.9953 0.6978; 0.9813 0.4687 0.6900; 0.4694 0.0113 0.6895; 0.4686 0.5412 0.6881; 0.6600 0.6725 0.5950; 0.6441 0.1628 0.5937; 0.1403 0.2088 0.5895; 0.1270 0.7009 0.5854; 0.3202 0.3518 0.4946; 0.3091 0.8410 0.4910; 0.7978 0.8958 0.4889; 0.7873 0.3838 0.4849; 0.9800 0.0349 0.3945; 0.9674 0.5280 0.3901; 0.4569 0.5799 0.3874; 0.4486 0.0674 0.3845; 0.6407 0.7272 0.2922; 0.6231 0.2066 0.2892; 0.1210 0.2628 0.2890; 0.1046 0.7713 0.2819", "F": "0.4867 0.7156 0.2376"}}, "run_times": ["a crystal's r²SCAN+rVV10 relaxation in VASP, with steps from PET-MAD, 2 runs (12 atoms): 274 to 1,361 s each on 16 vCPUs (AMD EPYC).", "a search of the faces with the learned potential PET-MAD, 5 runs (60 to 62 atoms): 288 to 628 s each on 16 vCPUs (AMD EPYC, Intel Xeon).", "a film's r²SCAN+rVV10 relaxation in VASP, with steps from PET-MAD, 6 runs (60 to 62 atoms): 636 to 2,165 s each on 16 vCPUs (AMD EPYC, Intel Xeon).", "relaxations with the learned potential PET-MAD, 2 runs (60 to 62 atoms): 51 to 103 s each on 8 vCPUs (Intel Xeon).", "a film's single points in VASP, in r²SCAN+rVV10, r²SCAN, PBEsol and the LDA, with Bader's charges by critic2, 2 runs (60 to 62 atoms): 1,357 to 2,123 s each on 16 vCPUs (AMD EPYC).", "a film's one-shot HSE06 single point in VASP, after one in r²SCAN+rVV10, 2 runs (60 to 62 atoms): 1,203 to 1,519 s each on 16 vCPUs (AMD EPYC).", "a crystal's single points in VASP, in r²SCAN+rVV10, r²SCAN, PBEsol and the LDA, with Bader's charges by critic2 (12 atoms): 209 s on 8 vCPUs (Intel Xeon).", "a crystal's one-shot HSE06 single point in VASP, after one in r²SCAN+rVV10, 3 runs (12 atoms): 171 to 297 s each on 8 vCPUs (AMD EPYC).", "a crystal's single points in VASP, in r²SCAN+rVV10, r²SCAN, PBEsol and the LDA, with Bader's charges by critic2, 2 runs (12 atoms): 179 to 240 s each on 16 vCPUs (AMD EPYC).", "a molecule's r²SCAN+rVV10 relaxation in VASP, and its single points in the other functionals (2 atoms): 496 s on 16 vCPUs (AMD EPYC)."]}